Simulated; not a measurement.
{"formula": "Cu3V2O8", "space_group": "P2_1/c", "property": "surface energy and band edges", "of": {"face": "(1 1 1)", "termination": "Cu, with O at 0.39 Å and 3 O at 0.89 Å beneath it as cut"}, "method": {"name": "r²SCAN on a slab", "program": "dft"}, "notes": ["The cut isn't flat, but goes round some atoms.", "The cut breaks 6.6 Cu–O (1.95 to 2.33 Å) and 2.2 V–O (1.78 Å) bonds per nm², besides 4.4 Cu–O (2.68 Å) contacts, for the two new faces together.", "The slab is bare and stoichiometric. A learned potential (PET-OMat) chose its cut and starting positions, from which r²SCAN relaxed it, with its middle held.", "The remaining notes are on the crystal's structure and ground state.", "r²SCAN can choose the wrong magnetic order, or give one to a crystal that really has none."], "caution": "Some of these results are doubtful; see the notes after them.", "structure": {"cell": {"a": 6.225, "b": 7.925, "c": 6.446, "beta": 110.2}, "sites": [["Cu", "2a", 0, 0, 0], ["Cu", "4e", 0.263, 0.2434, 0.3946], ["V", "4e", 0.2543, 0.6168, 0.1466], ["O", "4e", 0.0242, 0.7374, 0.5475], ["O", "4e", 0.2313, 0.0104, 0.8595], ["O", "4e", 0.2481, 0.0046, 0.4323], ["O", "4e", 0.4939, 0.224, 0.2636]], "relaxed_in": "r²SCAN", "starting_structure": "a measured one from the Crystallography Open Database", "slab": {"atoms": 156, "thickness_A": 19.8, "surface_cell": {"a": 10.08, "b": 10.22, "gamma": 61.6}}}, "values": {"surface_energy_J_per_m2": null, "ionisation_energy_eV": null, "electron_affinity_eV": null}, "ground_state": {"method": "r²SCAN", "program": "dft", "energy_above_hull_meV_per_atom": 1, "magnetic_order": "antiferromagnetic"}, "notes_on_the_results": {"notes": ["The slab, or the cell that it's set against, may not have kept the crystal's state of spins and orbitals, since the slab has under a quarter of that cell's gap. So its figures are unreliable, and none is given as a value.", "The remaining notes are on the crystal's structure and ground state.", "Without a U, the gap in r²SCAN of a compound with moments on an open d shell can be several times too narrow."], "on_the_method": {"known_error": "None applies, since it gives no value."}}, "run_times": {"this_property": ["The learned potential PET-OMat, first guess at the structure, which DFT may not use (26 atoms): 11 s on 4 vCPUs (AMD EPYC).", "The learned potential PET-OMat, screening and relaxations of candidate slabs, 4 runs: from 60 s (at most 96 atoms, 1 face) to 6.8 min (at most 198 atoms, 5 faces) on 16 vCPUs (Intel Xeon), summing to 15 min.", "r²SCAN relaxation in a fixed cell, 8 runs (spin-polarised, cell with vacuum): from 8.7 min (52 atoms, 9 k-points, 5 steps) to 2.1 h (156 atoms, 9 k-points, 6 steps) on 16 vCPUs, summing to 7.0 h.", "r²SCAN single point, 15 runs (spin-polarised): from 64 s (26 atoms, 99 k-points) to 37 min (156 atoms, 9 k-points, cell with vacuum) on 16 vCPUs, summing to 2.7 h.", "r²SCAN single point with band energies, 2 runs (156 atoms, 9 k-points, bands at 14 k-points, spin-polarised, cell with vacuum): 41 to 70 min each on 32 vCPUs (AMD EPYC).", "r²SCAN single point with band energies, 3 runs (spin-polarised): from 15 s (26 atoms, 24 k-points, bands at 1 k-point) to 29 min (78 atoms, 25 k-points, bands at 20 k-points, cell with vacuum) on 16 vCPUs, summing to 52 min.", "HSE06 single point with band energies (26 atoms, 24 k-points, bands at 3 k-points, spin-polarised): 5.6 min on 16 vCPUs (AMD EPYC).", "HSE06 single point, out of memory, 2 runs (104 atoms, 4 k-points, spin-polarised, cell with vacuum): 41 to 68 s each on 16 vCPUs (AMD EPYC).", "HSE06 single point, with its SCF unconverged (104 atoms, 4 k-points, spin-polarised, cell with vacuum): 45 min on 32 vCPUs (Intel Xeon).", "HSE06 single point, with its SCF unconverged (52 atoms, 9 k-points, spin-polarised, cell with vacuum): 8.2 min on 16 vCPUs (AMD EPYC).", "HSE06 single point, 2 runs (52 atoms, 9 k-points, spin-polarised, cell with vacuum): 55 min to 2.3 h each on 16 vCPUs (AMD EPYC).", "Together these used 313 vCPU-hours.", "These runs were for 4 cuts of its faces together."]}}